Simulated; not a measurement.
{"formula": "TaFeGe", "space_group": "Pnma", "property": "vacancy", "of": {"defect": "Ge vacancy", "ends_as": "Fe on Ge's site, 4.3 Å from a vacancy of Fe", "charge": 0}, "method": {"name": "r²SCAN supercell, relaxed in a fixed cell", "program": "dft", "known_error": "In 25 pure metals the vacancy's energy was 0.3 eV from the measured one on average and up to 1.1 eV off; no alloy or metallic compound was checked, and of magnetic compounds only two oxides, whose O vacancies were 0.3 and 0.9 eV too high."}, "notes": ["It is in an antiferromagnetic supercell of 48 atoms that repeats every 9.6 Å.", "In the compound the chemical potential of Ge is at most its element's, and wherever it is lower, the vacancy costs less by as much.", "The values leave out spin–orbit coupling.", "The remaining notes are on the crystal's structure and ground state.", "r²SCAN can give a metal moments that are too large, or that the real one lacks, and can choose the wrong order."], "structure": {"cell": {"a": 6.413, "b": 3.565, "c": 7.626}, "sites": [["Ta", "4c", 0.0378, 0.25, 0.1627], ["Fe", "4c", 0.1351, 0.25, 0.5615], ["Ge", "4c", 0.2634, 0.25, 0.8643]], "relaxed_in": "r²SCAN", "starting_structure": "a calculated one from the Materials Project"}, "values": {"formation_energy_with_its_atom_put_in_its_element_eV": 2.26, "the_same_with_no_atom_moved_eV": 3.1, "element_as": "Ge (space group Fd-3m)", "change_of_net_moment_muB": 5.0}, "ground_state": {"method": "r²SCAN", "program": "dft", "energy_above_hull_meV_per_atom": 0, "magnetic_order": "antiferromagnetic"}, "notes_on_the_results": {"notes": ["Relaxing moves the nearest atoms: 4 Fe by 0.03 to 0.13 Å inwards; 5 Ta by 0.06 Å inwards on average. One Fe atom moves into the empty site and leaves its own, so the defect is an antisite, 4.3 Å from a vacancy of Fe. The distances that shorten by 0.4 Å or more, to under 3.6 Å, are 1 Fe–Ta from 6.92 to 2.46 Å, 1 Fe–Ta from 4.73 to 2.50 Å, 1 Fe–Ta from 5.85 to 2.61 Å, 1 Fe–Fe from 5.59 to 2.30 Å, 1 Fe–Ta from 5.51 to 2.73 Å, 1 Fe–Fe from 5.70 to 2.47 Å and 3 more, which may include new bonds.", "A learned potential (PET-OMat) gave DFT its first guess, and found no other low minimum by pushing the atoms around this vacancy. The potential also relaxed nearby atoms of other elements into the empty site. Only its lowest result was a further starting structure for DFT, with one Fe moved in from 4.3 Å away, though the nearest Fe lies at 2.4 Å. That led to the lowest form. A form with the site still empty could persist behind a barrier, which wasn't calculated. Such a search can miss a still lower form. Also relaxed: the same site from its first guess, 0.15 eV higher (its largest move is Fe's 0.31 Å and its shortest new contact is Fe–Fe at 3.04 Å)."]}, "run_times": {"this_property": ["The learned potential PET-OMat, relaxations of a supercell with a vacancy (47 atoms, 1 defect position): 24 s on 16 vCPUs (Intel Xeon).", "r²SCAN relaxation in a fixed cell, 2 runs (47 atoms, 3×3×3 k-mesh, spin-polarised): 87 s (5 steps) and 2.1 min (7 steps) on 16 vCPUs (AMD EPYC).", "r²SCAN single point, 3 runs (spin-polarised): from 42 s (12 atoms, 864 k-points) to 5.0 min (47 atoms, 6×6×6 k-mesh) on 16 vCPUs (AMD EPYC), summing to 6.6 min.", "r²SCAN single point (12 atoms, 108 k-points, spin-polarised): 21 s on 4 vCPUs (AMD EPYC).", "r²SCAN relaxation in a fixed cell, 3 runs (3×3×3 k-mesh, spin-polarised): from 6.5 min (47 atoms, 6 steps) to 17 min (48 atoms, 5 steps) on 16 vCPUs (Intel Xeon), summing to 35 min.", "r²SCAN single point, 2 runs (47 atoms, 3×3×3 k-mesh, spin-polarised): 96 s to 1.9 min each on 16 vCPUs (Intel Xeon).", "r²SCAN single point (47 atoms, 6×6×6 k-mesh, spin-polarised): 9.0 min on 32 vCPUs (Intel Xeon).", "Together these used 18 vCPU-hours.", "Its runs, timed or not, include those on the perfect crystal, but not any shared ones behind its element's energy.", "Besides those, the learned potential PET-OMat, relaxations with an atom of another element moved into the empty site: 5 min on 16 vCPUs (AMD EPYC), for 64 vacancies at once."]}}